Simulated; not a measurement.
{"formula": "Ag0.5Cu1.5CdGeS4", "space_group": "Pmn2_1", "property": "random alloy", "of": {"alloy": "(Ag1-xCux)2CdGeS4", "x": 0.75}, "method": {"name": "r²SCAN on a special quasirandom cell of 96 atoms, at 0 K and without the entropy of mixing; the gap is HSE06's without spin–orbit coupling, self-consistent on one k-point, plus what a dense mesh adds in the end members, and with degenerate band edges averaged", "program": "The DFT code, and icet 4.0 for the arrangement", "known_error": "In our tests on 80 compounds of Cu or Ag, HSE06 missed the measured gap by 0.35 eV on average, and was usually too narrow; in 15 alloys, mostly of tetrahedral semiconductors, its bowing was 0.2 eV off on average."}, "notes": ["The distances are means over each shared site's 4 nearest atoms.", "The formation energy is relative to fcc Ag, fcc Cu, hcp Cd, diamond Ge and orthorhombic S₈.", "Our list of phases has no other structure of this formula, so none was compared."], "values": {"band_gap_eV": 1.62, "band_gap_with_spin_orbit_eV": 1.61, "gap_type": "direct", "valence_top_at": "Γ", "conduction_bottom_at": "Γ", "bowing_at_this_x_eV": 0.42, "end_members_gaps_in_this_structure_eV": {"Ag2CdGeS4": 1.76, "Cu2CdGeS4": 1.68}, "mixing_energy_meV_per_atom": 6.3, "interaction_parameter_eV_per_shared_site": 0.134, "formation_energy_eV_per_atom": -0.496, "density_g_per_cm3": 4.68, "volume_Å3_per_atom": 20.53, "volume_above_vegards_law_percent": -0.2, "mean_nearest_neighbour_distances_Å": {"Ag–S": 2.51, "Cu–S": 2.31}}, "structure": {"cell": {"a": 7.767, "b": 6.636, "c": 6.374}, "sites": [[{"Ag": 0.25, "Cu": 0.75}, "4b", 0.2482, 0.1739, 0], ["Cd", "2a", 0, 0.3447, 0.4945], ["Ge", "2a", 0, 0.6768, 0.9936], ["S", "2a", 0, 0.3525, 0.8944], ["S", "2a", 0, 0.6993, 0.3451], ["S", "4b", 0.2301, 0.8409, 0.8669]], "relaxed_in": "r²SCAN", "starting_structure": "one between the relaxed Ag2CdGeS4 and Cu2CdGeS4, both begun in the structure of Ag2CdGeS4, which is a calculated one from the Materials Project"}, "ground_state": {"method": "r²SCAN", "program": "dft", "energy_above_hull_meV_per_atom": 6}, "notes_on_the_results": {"notes": ["The structure is the supercell's average, in Ag2CdGeS4's symmetry, and the atoms lie up to 0.27 Å from its sites. A learned potential took the relaxation's first steps, and DFT finished it."]}, "run_times": {"this_property": ["r²SCAN single point, 9 runs (16 atoms): from 41 s (120 k-points) to 2.1 min (36 k-points, spin-polarised) on 4 vCPUs, summing to 9.0 min.", "r²SCAN relaxation, 3 runs: from 24 s (16 atoms, 36 k-points, 6 steps) to 20 min (96 atoms, 2×2×2 k-mesh, 5 steps) on 16 vCPUs, summing to 22 min.", "r²SCAN relaxation, 2 runs (16 atoms): 67 s (36 k-points, 2 steps) and 3.6 min (3×3×3 k-mesh, 7 steps) on 4 vCPUs (Intel Xeon).", "r²SCAN single point with band energies, 3 runs: from 21 s (16 atoms, 36 k-points, bands at 66 k-points) to 76 s (96 atoms, 1 k-point, bands at 1 k-point) on 16 vCPUs, summing to 2.4 min.", "r²SCAN single point with band energies, 4 runs (16 atoms): from 19 s (36 k-points, bands at 4 k-points) to 55 s (72 k-points, bands at 4 k-points) on 4 vCPUs, summing to 1.9 min.", "The learned potential PET-MAD, first guess at the structure, which DFT may not use (16 atoms): 17 s on 4 vCPUs (AMD EPYC).", "The learned potential PET-MAD, relaxations of the shaken end members, with the choice of their supercell (96 atoms): 74 s on 4 vCPUs (AMD EPYC).", "HSE06 single point with band energies, 4 runs (16 atoms, bands at 1 k-point): from 2.8 min (6 k-points) to 3.1 min (54 k-points) on 16 vCPUs (Intel Xeon), summing to 12 min.", "icet and the learned potential PET-MAD, search for a special quasirandom structure, and its relaxation to start DFT from (96 atoms): 3.6 min on 4 vCPUs (AMD EPYC).", "r²SCAN+SOC single point with band energies, 2 runs (16 atoms, 6 k-points, bands at 1 k-point): 2.6 min each on 4 vCPUs (Intel Xeon).", "HSE06 single point with unfolded bands (96 atoms, 1 k-point, bands at 1 k-point): 15 min on 32 vCPUs (Intel Xeon).", "Together these used 20 vCPU-hours.", "Its runs, timed or not, include those on its pure end members."]}}